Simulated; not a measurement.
{"material": "amorphous SiO₂/largely crystalline HfO₂ with an oxide layer of 50% Sc and 50% Ta, at 10.9×10¹⁴ cations/cm²", "family": "thinner and thicker dipole layers between amorphous silica and largely crystalline hafnia", "design": {"dopant": "Ta", "codopant": "Sc", "share": 50, "cations": 12}, "added_cations_1e14_per_cm2": {"Sc": 5.44, "Ta": 5.44}, "method": "Learned potentials made this structure. NEP89 quenched the two films, and PET-MAD relaxed them, and then, with every mass set to 25 u, melted the middle of the stack at 5000 K, held it at 3200 K for 4.5 ps, cooled it to 1400 K in 9 ps and then to 100 K, and relaxed it. r²SCAN at 500 eV (PAW, Γ point, dipole correction) then relaxed it for up to 12 steps, towards 0.12 eV/Å. Atoms tagged 0 stayed where the potentials put them, and those tagged 2 moved as one body. The undoped stacks' and crystalline oxides' values were calculated beforehand in the DFT code, with the same PAW files. A threshold shift is the vacuum step of a blank, which is the same stack with a layer of HfO₂, less this stack's. The blank's layer has as many cations as this one. What HSE06 adds to the blank is taken from a blank with eight. No cell was tested for whether bonds still join the silica to the hafnia.", "check_against_measurements": "At this dose the method failed its check. With La, Al and Y, mean shifts from the blank were 0.37 V off, where predicting no shift gives 0.29, though the three came out in the measured order. From the stack with no layer, which wasn't the check's zero, they were 0.20 V off. The measured values were interpolated or scaled from other doses, and the other elements and quantities are unchecked at this one. Measured with Sc alone, in other stacks: −0.05 V for a whole film of its oxide, with fixed charge taken out (Adachi et al., ECS Transactions 11(4), 157, 2007). Measured with Ta alone, in other stacks: about +0.1 V from a cap of unknown dose (Sato et al., VLSI Symposium 2008).", "limits": "There is no silicon channel, gate metal or fixed charge, and the layer was put at the interface by hand. The potentials have no explicit long-range electrostatics. PET-MAD's energies favour large dipoles more than r²SCAN's do, so it probably exaggerates differences between layers. The slab's free faces can set its gap. The melt's height is fixed by an assumed volume for each oxide, which the added thickness mostly repeats.", "note": "This is one small glass. Its step scatters from glass to glass by 0.6 to 1.2 V, depending on the layer, so only the mean of many is a prediction. A state's shares are as the DFT code divides it among the atoms, and another division would give other shares.", "zero_of_the_shifts": "The blank only adds HfO₂ to HfO₂, which should shift nothing, yet its vacuum step lies 0.41 ± 0.05 V from that of the stack with no layer, for an unknown cause. So the zero of these shifts is unsure by about that much, and those from the blank were mostly more negative than the measured ones. This layer's mean shift is negative from the blank and positive from the stack with no layer, so the calculation doesn't show which way it moves a threshold.", "threshold_shift_of_all_cells_V": {"mean": -0.111, "standard_error": 0.075, "cells": 128, "mean_from_the_stack_with_no_layer": 0.299}, "r2SCAN": {"vacuum_step_hafnia_less_silica_eV": -1.101, "slab_gap_eV": 3.71, "highest_filled_state_shares": {"Si": 0.0, "O": 0.93, "Hf": 0.04, "Ta": 0.01, "Sc": 0.03}, "lowest_empty_state_shares": {"Si": 0.01, "O": 0.36, "Hf": 0.03, "Ta": 0.54, "Sc": 0.07}, "threshold_shift_V": -0.697, "largest_force_left_eV_per_angstrom": 0.192, "dopants": {"Sc": {"effective_coordination_number": 4.99, "oxygen_bond_angstrom": 2.102, "share_of_its_oxygens_on_Si": 0.21, "share_of_its_oxygens_on_Hf": 0.69}, "Ta": {"effective_coordination_number": 4.93, "oxygen_bond_angstrom": 1.939, "share_of_its_oxygens_on_Si": 0.32, "share_of_its_oxygens_on_Hf": 0.54}}, "Si_O_Si_bridges": 40, "oxygens_on_one_Si": 16, "O_O_bonds": 0}, "structure_from_the_learned_potentials": {"cell_angstrom": [10.5, 10.5, 31.0], "elements": "Si O Si O O O O Si Si Si O Si Si O O O O O Si O O O Si Si O O Si O O Si Si O Si O O O O O Si O O Si O O O O O Si Si O O O O Si Si O O O O O O Si Si O O O O Si O Si O O O Hf Hf O Hf Hf O Hf Hf O O O O O O O O O Hf Hf Hf O O O O O O O Hf Hf Hf Hf O O O O Hf O O O Hf O O Hf O O O O O Hf O O O O O Hf O O O O Hf O Hf Hf Hf Hf O O O O O Hf Ta Ta Sc Ta O O O Ta Ta O O O Sc O O O O O Sc Sc O O O O O O O Sc O O Ta O Sc O O O", "tags": "111110010000110110011101010101100001001110000101001011000001110010111011222111211211211111222111121211121212111112122212112122121112111112111221111111111111111111111111111111111111", "positions_angstrom": [[6.353, 6.681, 9.813], [9.374, 6.785, 12.435], [1.832, 3.564, 15.251], [3.024, 1.68, 12.326], [7.03, 0.719, 9.514], [4.228, 0.771, 6.146], [3.615, 0.023, 8.501], [0.612, 5.33, 9.802], [8.544, 1.323, 6.262], [1.654, 8.799, 6.766], [7.317, 7.693, 6.243], [6.32, 3.353, 6.298], [8.679, 5.575, 11.644], [6.825, 3.106, 10.55], [10.498, 6.438, 8.687], [7.343, 6.162, 10.966], [9.861, 4.971, 10.721], [3.289, 8.769, 6.597], [4.272, 9.977, 7.116], [6.146, 8.316, 9.985], [0.361, 1.282, 12.132], [8.162, 4.301, 12.499], [1.027, 1.058, 5.977], [6.175, 2.118, 9.396], [3.034, 5.487, 8.163], [4.678, 1.888, 10.075], [7.544, 6.204, 6.886], [9.05, 1.924, 16.895], [8.376, 9.32, 8.126], [3.557, 1.065, 10.916], [6.898, 3.314, 12.181], [3.107, 3.1, 7.272], [0.102, 6.146, 7.107], [7.594, 2.522, 5.713], [7.888, 10.376, 5.846], [7.262, 1.998, 13.108], [9.104, 5.886, 6.579], [1.35, 9.315, 8.308], [1.585, 1.639, 13.162], [9.615, 0.04, 10.196], [1.153, 9.294, 11.481], [2.081, 4.222, 7.807], [1.308, 1.248, 7.583], [0.946, 4.78, 6.8], [2.177, 1.953, 5.199], [1.198, 3.097, 13.819], [8.712, 1.345, 7.906], [5.612, 9.148, 11.277], [7.343, 9.203, 6.846], [6.665, 4.953, 6.306], [9.38, 9.598, 12.673], [1.139, 9.95, 5.719], [4.176, 10.033, 11.209], [3.34, 6.274, 9.597], [8.544, 0.18, 9.03], [5.803, 9.532, 7.238], [6.145, 2.661, 7.776], [0.892, 7.412, 6.458], [7.179, 6.339, 8.465], [5.584, 3.961, 12.872], [1.165, 3.934, 9.127], [10.446, 10.331, 11.58], [2.012, 0.276, 8.694], [4.918, 3.121, 5.461], [1.997, 5.841, 10.555], [10.025, 1.533, 5.617], [2.107, 0.958, 10.133], [8.085, 5.921, 15.574], [4.923, 5.883, 9.874], [3.613, 2.255, 5.972], [3.292, 7.828, 9.998], [9.286, 6.888, 15.057], [1.958, 9.542, 23.952], [8.964, 7.871, 25.082], [0.225, 5.434, 23.474], [0.233, 6.21, 21.522], [8.969, 2.618, 22.748], [8.963, 7.879, 18.128], [8.973, 4.445, 23.979], [3.898, 5.031, 19.42], [5.437, 7.464, 21.179], [7.214, 6.626, 25.21], [2.134, 6.28, 19.276], [9.441, 8.984, 19.74], [5.462, 1.479, 24.656], [1.93, 1.18, 21.16], [7.258, 6.21, 21.653], [5.625, 8.597, 16.203], [2.762, 7.935, 16.587], [6.965, 8.627, 18.377], [3.705, 0.143, 24.489], [7.206, 0.143, 24.501], [5.461, 7.879, 25.076], [3.785, 8.73, 21.557], [3.769, 1.056, 22.757], [1.834, 10.437, 16.974], [3.984, 2.073, 17.106], [3.716, 9.065, 25.792], [1.713, 9.094, 19.886], [8.964, 1.475, 24.672], [0.213, 0.012, 20.684], [2.828, 8.956, 18.217], [3.638, 0.138, 20.913], [3.725, 5.438, 23.472], [3.721, 3.507, 22.4], [1.963, 1.479, 24.654], [3.682, 6.06, 21.407], [1.953, 6.972, 23.275], [5.643, 2.951, 17.865], [3.402, 0.384, 18.913], [8.894, 0.961, 20.236], [7.183, 8.789, 14.061], [2.002, 2.51, 22.883], [5.475, 4.452, 23.969], [7.103, 3.597, 22.281], [0.204, 0.141, 24.499], [5.455, 6.971, 23.27], [3.714, 6.624, 25.213], [3.864, 9.121, 14.067], [0.21, 9.061, 25.801], [10.191, 4.306, 18.355], [5.092, 4.583, 14.667], [7.204, 9.064, 25.801], [5.414, 1.054, 20.934], [1.974, 4.449, 23.971], [0.215, 6.62, 25.219], [7.326, 1.052, 22.636], [7.229, 5.435, 23.472], [0.299, 3.477, 22.551], [6.422, 0.917, 18.056], [8.703, 6.507, 19.63], [5.463, 9.544, 23.94], [8.048, 2.553, 15.313], [0.258, 8.754, 21.834], [9.308, 2.542, 18.925], [9.025, 7.612, 21.297], [5.462, 2.486, 22.838], [1.96, 7.874, 25.081], [4.446, 8.096, 19.034], [9.054, 3.499, 20.717], [10.403, 0.924, 22.577], [8.967, 6.968, 23.274], [8.958, 9.538, 23.955], [1.841, 7.462, 21.229], [7.698, 0.017, 13.532], [5.298, 7.947, 14.322], [7.636, 4.816, 20.18], [2.342, 1.782, 17.888], [1.35, 4.931, 16.002], [0.182, 7.014, 17.6], [1.621, 0.54, 14.333], [6.894, 9.985, 16.978], [10.141, 7.953, 13.762], [1.321, 2.377, 16.304], [5.176, 7.954, 12.307], [4.81, 3.341, 19.64], [7.142, 0.168, 20.751], [1.466, 7.674, 13.56], [6.222, 3.302, 15.848], [9.187, 1.034, 14.421], [8.752, 9.691, 16.93], [6.655, 6.12, 14.797], [10.492, 0.568, 15.949], [2.157, 9.125, 15.146], [4.251, 6.422, 14.45], [3.4, 3.682, 14.988], [8.649, 4.419, 15.406], [7.73, 6.456, 17.086], [7.053, 8.739, 21.269], [0.591, 1.412, 18.92], [0.062, 9.174, 15.159], [5.719, 7.016, 17.786], [5.759, 6.044, 19.696], [7.457, 3.481, 18.614], [1.053, 5.371, 17.844], [4.803, 5.094, 17.544], [2.784, 8.303, 11.862], [6.677, 10.181, 11.92], [2.346, 3.761, 18.492], [6.854, 0.541, 15.275]]}, "structure_after_r2SCAN": {"cell_angstrom": [10.5, 10.5, 31.0], "elements": "Si O Si O O O O Si Si Si O Si Si O O O O O Si O O O Si Si O O Si O O Si Si O Si O O O O O Si O O Si O O O O O Si Si O O O O Si Si O O O O O O Si Si O O O O Si O Si O O O Hf Hf O Hf Hf O Hf Hf O O O O O O O O O Hf Hf Hf O O O O O O O Hf Hf Hf Hf O O O O Hf O O O Hf O O Hf O O O O O Hf O O O O O Hf O O O O Hf O Hf Hf Hf Hf O O O O O Hf Ta Ta Sc Ta O O O Ta Ta O O O Sc O O O O O Sc Sc O O O O O O O Sc O O Ta O Sc O O O", "tags": "111110010000110110011101010101100001001110000101001011000001110010111011222111211211211111222111121211121212111112122212112122121112111112111221111111111111111111111111111111111111", "positions_angstrom": [[6.337, 6.671, 9.801], [9.316, 6.75, 12.437], [1.817, 3.493, 15.268], [3.035, 1.684, 12.314], [7.018, 0.694, 9.489], [4.228, 0.771, 6.146], [3.615, 0.023, 8.501], [0.598, 5.316, 9.799], [8.544, 1.323, 6.262], [1.654, 8.799, 6.766], [7.317, 7.693, 6.243], [6.32, 3.353, 6.298], [8.645, 5.544, 11.628], [6.881, 3.091, 10.488], [10.498, 6.438, 8.687], [7.315, 6.142, 10.954], [9.84, 4.962, 10.706], [3.289, 8.769, 6.597], [4.272, 9.977, 7.116], [6.133, 8.309, 9.923], [0.368, 1.276, 12.11], [8.133, 4.272, 12.486], [1.027, 1.058, 5.977], [6.183, 2.104, 9.375], [3.034, 5.487, 8.163], [4.696, 1.891, 10.075], [7.544, 6.204, 6.886], [9.044, 1.811, 16.833], [8.376, 9.32, 8.126], [3.569, 1.064, 10.907], [6.897, 3.27, 12.119], [3.107, 3.1, 7.272], [0.102, 6.146, 7.107], [7.594, 2.522, 5.713], [7.888, 10.376, 5.846], [7.246, 1.961, 13.042], [9.104, 5.886, 6.579], [1.35, 9.315, 8.308], [1.594, 1.615, 13.14], [9.615, 0.05, 10.19], [1.176, 9.309, 11.432], [2.081, 4.222, 7.807], [1.308, 1.248, 7.583], [0.946, 4.78, 6.8], [2.177, 1.953, 5.199], [1.192, 3.062, 13.822], [8.712, 1.345, 7.906], [5.616, 9.148, 11.217], [7.343, 9.203, 6.846], [6.665, 4.953, 6.306], [9.392, 9.573, 12.641], [1.139, 9.95, 5.719], [4.187, 10.032, 11.188], [3.329, 6.261, 9.606], [8.544, 0.18, 9.03], [5.803, 9.532, 7.238], [6.145, 2.661, 7.776], [0.892, 7.412, 6.458], [7.179, 6.339, 8.465], [5.53, 3.892, 12.725], [1.157, 3.925, 9.117], [10.457, 10.322, 11.564], [2.012, 0.276, 8.694], [4.918, 3.121, 5.461], [1.989, 5.812, 10.552], [10.025, 1.533, 5.617], [2.122, 0.979, 10.12], [7.972, 5.906, 15.546], [4.912, 5.87, 9.872], [3.613, 2.255, 5.972], [3.279, 7.81, 10.016], [9.206, 6.867, 15.091], [1.781, 8.875, 23.907], [8.787, 7.203, 25.037], [0.048, 4.767, 23.429], [0.085, 5.716, 21.461], [8.777, 1.92, 22.718], [8.71, 7.752, 18.145], [8.797, 3.777, 23.934], [3.839, 4.766, 19.46], [5.316, 7.078, 21.38], [7.038, 5.958, 25.165], [2.134, 6.151, 19.231], [9.045, 8.872, 19.838], [5.286, 0.811, 24.611], [1.81, 0.714, 21.108], [6.983, 5.61, 21.604], [5.548, 8.572, 16.071], [2.78, 7.795, 16.5], [6.751, 8.618, 18.369], [3.528, -0.524, 24.444], [7.03, -0.525, 24.456], [5.285, 7.212, 25.03], [3.578, 8.166, 21.55], [3.623, 0.337, 22.677], [1.687, 10.289, 16.867], [3.891, 1.935, 17.176], [3.54, 8.398, 25.747], [1.547, 8.786, 19.935], [8.788, 0.807, 24.627], [0.058, -0.319, 20.665], [2.424, 8.819, 18.107], [3.51, -0.429, 20.752], [3.548, 4.77, 23.427], [3.553, 2.841, 22.357], [1.787, 0.811, 24.609], [3.552, 5.479, 21.418], [1.776, 6.304, 23.23], [5.559, 2.936, 17.665], [3.053, 0.24, 18.89], [8.804, 0.914, 20.514], [7.193, 8.758, 14.014], [1.812, 1.872, 22.849], [5.298, 3.784, 23.924], [6.976, 2.843, 22.404], [0.027, -0.527, 24.454], [5.278, 6.304, 23.225], [3.538, 5.956, 25.168], [3.786, 8.994, 13.919], [0.033, 8.393, 25.756], [10.213, 4.159, 18.368], [5.036, 4.52, 14.504], [7.027, 8.396, 25.756], [5.306, 0.454, 20.791], [1.797, 3.781, 23.926], [0.038, 5.952, 25.174], [7.149, 0.325, 22.597], [7.053, 4.768, 23.427], [0.093, 2.843, 22.408], [6.381, 0.896, 17.912], [8.455, 6.331, 19.564], [5.287, 8.876, 23.895], [8.029, 2.518, 15.307], [0.048, 8.26, 21.761], [9.182, 2.453, 18.936], [8.848, 7.156, 21.342], [5.29, 1.813, 22.805], [1.784, 7.207, 25.036], [4.187, 8.438, 18.894], [8.66, 3.484, 20.52], [10.329, 0.309, 22.6], [8.791, 6.3, 23.229], [8.781, 8.871, 23.91], [1.644, 7.028, 21.248], [7.693, -0.002, 13.487], [5.28, 7.86, 14.215], [7.235, 4.618, 19.838], [2.212, 1.692, 17.944], [1.328, 4.855, 16.044], [0.072, 6.982, 17.72], [1.642, 0.482, 14.272], [6.808, 9.942, 16.884], [10.054, 7.918, 13.762], [1.294, 2.299, 16.293], [5.244, 7.927, 12.236], [5.239, 3.402, 19.661], [7.128, -0.356, 20.634], [1.377, 7.638, 13.53], [6.135, 3.236, 15.678], [9.169, 1.025, 14.371], [8.646, 9.557, 16.935], [6.594, 6.076, 14.669], [10.433, 0.522, 15.934], [2.116, 9.072, 15.06], [4.192, 6.35, 14.263], [3.383, 3.622, 15.001], [8.562, 4.408, 15.431], [7.509, 6.456, 17.023], [6.948, 8.253, 21.392], [0.408, 1.208, 18.869], [0.001, 9.145, 15.13], [5.3, 7.189, 17.768], [5.428, 6.178, 19.59], [7.472, 3.388, 18.19], [0.967, 5.333, 17.853], [4.661, 4.929, 17.53], [2.758, 8.288, 11.884], [6.692, 10.157, 11.867], [2.309, 3.542, 18.654], [6.828, 0.524, 15.2]]}, "run_times": ["melt and quench of 2 cells with the learned potential PET-MAD, 64 runs (180 atoms): 2,666 to 7,675 s each on 4 vCPUs (AMD EPYC, Intel Xeon).", "r²SCAN relaxation, 128 runs (180 atoms): 144 to 955 s each on 16 vCPUs (AMD EPYC, Intel Xeon).", "HSE06 single point, 4 runs (180 atoms): 532 to 933 s each on 16 vCPUs (AMD EPYC)."]}